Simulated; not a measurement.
{"formula": "Ta4WIr5", "space_group": "P4/mmm", "property": "orbital make-up of the electronic states", "method": {"name": "r²SCAN, with Löwdin's projections of the states", "program": "our DFT code", "known_error": "In our tests on 61 crystals, our DFT code and VASP agreed within 0.05 eV on a centre and 1 point on a share nine times in ten, but another choice of orbitals often changes a share by 10 to 60% of itself, and typically moves a centre by 0.1 eV, or by 0.3 for an early metal's d and 0.7 for a metal's p."}, "notes": ["Our DFT code projects the states on free atoms' orbitals, made orthogonal by Löwdin's method, and our own script averages over energy, so counts and shares are approximate.", "A shell's centre is the mean energy of the middle 80% of its filled states, over all its element's atoms, and its marks are the means around their 10% and 90% points. Its count includes its share of the bonds, so a formally empty shell has one too.", "Energies are from the Fermi level, and states are counted down to −12 eV, or −17 for Ta 5d and W 5d. A shell may have gaps between its marks, so its centre is a mean and needn't be a level. Weight in a distant band can pull a mark far out, and the centre too.", "Densities of states are of both spins, and are converged to about 5%, except beside narrow peaks and in dips. Those at the Fermi level are averaged over about 0.1 eV, so beside a steep edge they take in its tail.", "The rest of the states lies in shells that aren't named, such as most elements' outer s, or in no orbital, as between the atoms. Most metals' empty p shells aren't projected on, so their neighbours' counts and shares take in part of that weight.", "These states are calculated without spin–orbit coupling, which would split Ir 5d, Ta 5d and W 5d."], "structure": {"cell": {"a": 2.841, "c": 19.36}, "sites": [["Ta", "2g", 0, 0, 0.1998], ["Ta", "2g", 0, 0, 0.3998], ["W", "1a", 0, 0, 0], ["Ir", "1d", 0.5, 0.5, 0.5], ["Ir", "2h", 0.5, 0.5, 0.0967], ["Ir", "2h", 0.5, 0.5, 0.2999]], "relaxed_in": "r²SCAN", "starting_structure": "a calculated one from the Alexandria database"}, "values": {"filled_shells": {"Ta 5d": {"electrons_per_atom": 4.0, "centre_eV": -2.9, "lower_mark_eV": -5.8, "upper_mark_eV": -0.4}, "W 5d": {"electrons_per_atom": 4.9, "centre_eV": -3.23, "lower_mark_eV": -6.1, "upper_mark_eV": -0.6}, "Ir 5d": {"electrons_per_atom": 7.9, "centre_eV": -3.44, "lower_mark_eV": -5.7, "upper_mark_eV": -1.2}}, "states_at_the_fermi_level_per_eV_per_atom": 0.67, "mean_states_per_eV_per_atom_in_ranges_from_the_fermi_level": {"−1.5 to 0 eV": 0.9, "−0.3 to 0 eV": 0.71, "0 to 0.3 eV": 0.63, "0 to 1.5 eV": 0.49}, "shares_at_the_fermi_level_percent": {"Ta 5d": 51, "Ir 5d": 27, "W 5d": 11, "the rest": 12}, "states_at_the_fermi_level_per_eV_per_atom_of_its_element": {"Ta 5d": 0.85, "W 5d": 0.71, "Ir 5d": 0.36}}, "ground_state": {"method": "r²SCAN", "program": "our DFT code", "energy_above_hull_meV_per_atom": 39, "magnetic_order": "none"}, "notes_on_the_results": {"notes": ["Within 1.5 eV of the Fermi level the density of states, per eV and atom and averaged over about 0.1 eV, is highest (1.00) at −0.65 eV. Within 1.5 eV of the Fermi level it is lowest (0.37) at +0.95 eV."]}, "run_times": {"this_property": ["Our DFT code, r²SCAN single point with density of states (10 atoms, 432 k-points, 2,116-point k-mesh for the density of states): 25 s on 16 vCPUs (Intel Xeon)."]}}